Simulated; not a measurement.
{"formula": "Mg3Au2Zn4", "space_group": "C2/m", "property": "plasma frequency and Fermi velocity", "method": {"name": "r²SCAN", "program": "The DFT code and BoltzTraP2 26.3.1", "known_error": "In our tests on 28 metals, its plasma frequencies missed the measured ones by 13% in the median and were mostly too high, most of all in the magnets Fe and FeSn, at 1.7 and 2.6 times the measured."}, "notes": ["BoltzTraP2 interpolated the bands from 2691 irreducible k-points. The sums over the Fermi surface are at 300 K, without spin–orbit coupling. The plasma frequency is Drude's, unscreened. All electrons are taken to have one mean free path λ, which isn't calculated. Correlations that make electrons heavier are left out."], "structure": {"cell": {"a": 12.833, "b": 4.264, "c": 6.148, "beta": 109.34}, "sites": [["Mg", "2a", 0, 0, 0], ["Mg", "4i", 0.1417, 0, 0.511], ["Au", "4i", 0.3565, 0, 0.8209], ["Zn", "4i", 0.2539, 0, 0.1405], ["Zn", "4i", 0.465, 0, 0.2888]], "relaxed_in": "r²SCAN", "starting_structure": "a calculated one from the Alexandria database"}, "values": {"plasma_frequency_eV": 7.11, "rms_fermi_velocity_1e5_m_per_s": 10.3, "resistivity_times_mean_free_path_1e-16_ohm_m2": 10.6, "lowest_plasma_frequency_eV": 6.3, "highest_plasma_frequency_eV": 7.49, "resistivity_times_mean_free_path_along_best_axis_1e-16_ohm_m2": 9.61, "resistivity_times_mean_free_path_along_worst_axis_1e-16_ohm_m2": 12.9}, "ground_state": {"method": "r²SCAN", "program": "dft", "energy_above_hull_meV_per_atom": 67, "magnetic_order": "none"}, "notes_on_the_results": {"notes": ["The plasma frequency is 7.49 eV at 10° from [10−1], 7.48 along b and 6.30 at 30° from [101], with a root mean square of 7.11. On their own k-mesh, these sums have 0.32 states per eV and atom at the Fermi level.", "The resistivity times λ is 9.61 × 10⁻¹⁶ Ω m² at 9° from [10−1], 9.92 along b and 12.9 at 30° from the normal to the ab plane, with a harmonic mean of 10.6."]}, "run_times": {"this_property": ["r²SCAN single point with band energies, 8 runs (9 atoms, 315 k-points): from 13 s (bands at 146 k-points) to 25 s (bands at 1,345 k-points) on 16 vCPUs (AMD EPYC), summing to 2.5 min.", "BoltzTraP2, band interpolation and Boltzmann transport, 4 runs (9 atoms): from 12 s (7 bands, 954 irreducible k-points) to 39 s (7 bands, 2,691 irreducible k-points) on 4 vCPUs, summing to 81 s.", "Together these used 46 vCPU-minutes."]}}